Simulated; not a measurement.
{"formula": "Sr2CuIO6", "space_group": "I4/m", "property": "plasma frequency and Fermi velocity", "method": {"name": "r²SCAN", "program": "The DFT code and BoltzTraP2 26.3.1", "known_error": "In our tests on 28 metals, its plasma frequencies missed the measured ones by 13% in the median and were mostly too high, most of all in the magnets Fe and FeSn, at 1.7 and 2.6 times the measured."}, "notes": ["BoltzTraP2 interpolated the bands from 242 irreducible k-points. The sums over the Fermi surface are at 300 K, without spin–orbit coupling. The plasma frequency is Drude's, unscreened. All electrons are taken to have one mean free path λ, which isn't calculated. Correlations that make electrons heavier are left out.", "These are the figures of the magnetic order that is given, and can change much with that order.", "The remaining notes are on the crystal's structure and ground state.", "Without a U, r²SCAN can turn an insulating oxide or halide with moments into a metal.", "r²SCAN can give a metal moments that are too large, or that the real one lacks, and can choose the wrong order."], "caution": "Some of these results are doubtful; see the notes after them.", "values": {"plasma_frequency_eV": 1.3, "rms_fermi_velocity_1e5_m_per_s": 3.0, "resistivity_times_mean_free_path_1e-16_ohm_m2": 101, "lowest_plasma_frequency_eV": 1.23, "highest_plasma_frequency_eV": 1.34, "resistivity_times_mean_free_path_along_best_axis_1e-16_ohm_m2": 85.6, "resistivity_times_mean_free_path_along_worst_axis_1e-16_ohm_m2": 159, "spin_polarisation_of_current_percent": 5}, "structure": {"cell": {"a": 5.593, "c": 8.221}, "sites": [["Sr", "4d", 0, 0.5, 0.25], ["Cu", "2a", 0, 0, 0], ["I", "2b", 0, 0, 0.5], ["O", "4e", 0, 0, 0.2648], ["O", "8h", 0.2172, 0.3019, 0]], "relaxed_in": "r²SCAN", "starting_structure": "a calculated one from the Open Quantum Materials Database"}, "ground_state": {"method": "r²SCAN", "program": "dft", "energy_above_hull_meV_per_atom": 73, "magnetic_order": "ferromagnetic", "kind_of_order_is_decided_in_this_method": false}, "notes_on_the_results": {"notes": ["The plasma frequency is 1.34 eV in the ab plane and 1.23 along c, with a root mean square of 1.30.", "The resistivity times λ is 85.6 × 10⁻¹⁶ Ω m² in the ab plane and 159 along c, with a harmonic mean of 101.", "The mean plasma frequency is 0.94 eV for the majority spin and 0.90 eV for the minority spin, which add in squares. In these sums the two spins have 0.01 and 0.08 states per eV and atom, with root-mean-square velocities of 5.49 and 2.25 × 10⁵ m/s. With one relaxation time, the current's spin polarisation is 5%, in favour of the majority spin.", "In this method it has few carriers, whose number rests on a slight overlap of the bands, so these figures are only rough.", "The remaining notes are on the crystal's structure and ground state.", "The magnetic order is undecided, since no order with opposed spins was tried."]}, "run_times": {"this_property": ["r²SCAN single point with band energies, 3 runs (10 atoms, 9×9×9 k-mesh, spin-polarised): from 13 s (bands at 242 k-points) to 15 s (bands at 320 k-points) on 16 vCPUs, summing to 43 s.", "BoltzTraP2, band interpolation and Boltzmann transport, 2 runs (10 atoms, 5 bands): 4 s (87 irreducible k-points) and 4 s (242 irreducible k-points) on 4 vCPUs (AMD EPYC).", "Together these used 12 vCPU-minutes."]}}